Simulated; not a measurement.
{"formula": "Mg2Au3Zn5", "space_group": "Cmc2_1", "property": "orbital make-up of the electronic states", "method": {"name": "r²SCAN, with Löwdin's projections of the states", "program": "our DFT code", "known_error": "In our tests on 61 crystals, our DFT code and VASP agreed within 0.05 eV on a centre and 1 point on a share nine times in ten, but another choice of orbitals often changes a share by 10 to 60% of itself, and typically moves a centre by 0.1 eV, or by 0.3 for an early metal's d and 0.7 for a metal's p."}, "notes": ["Our DFT code projects the states on free atoms' orbitals, made orthogonal by Löwdin's method, and our own script averages over energy, so counts and shares are approximate.", "A shell's centre is the mean energy of the middle 80% of its filled states, over all its element's atoms, and its marks are the means around their 10% and 90% points. Its count includes its share of the bonds, so a formally empty shell has one too.", "In our tests against measurement (in arXiv:1505.05245 and arXiv:2007.11150), r²SCAN put the d states of Zn and Cd 1.6 to 3.2 eV too high.", "Energies are from the Fermi level, and states are counted down to −12 eV, or −17 for Zn 3d. A shell may have gaps between its marks, so its centre is a mean and needn't be a level. Weight in a distant band can pull a mark far out, and the centre too.", "Densities of states are of both spins, and are converged to about 5%, except beside narrow peaks and in dips. Those at the Fermi level are averaged over about 0.1 eV, so beside a steep edge they take in its tail.", "These states are calculated without spin–orbit coupling, which would split Au 5d."], "caution": "Some of these results are doubtful; see the notes after them.", "structure": {"cell": {"a": 4.32, "b": 25.109, "c": 6.205}, "sites": [["Mg", "4a", 0, 0.0248, 0], ["Mg", "4a", 0, 0.3015, 0.2694], ["Au", "4a", 0, 0.1232, 0.7908], ["Au", "4a", 0, 0.2732, 0.7877], ["Au", "4a", 0, 0.4692, 0.7974], ["Zn", "4a", 0, 0.0915, 0.3819], ["Zn", "4a", 0, 0.1936, 0.0842], ["Zn", "4a", 0, 0.1948, 0.4887], ["Zn", "4a", 0, 0.3777, 0.6], ["Zn", "4a", 0, 0.4304, 0.189]], "relaxed_in": "r²SCAN", "starting_structure": "a calculated one from the Alexandria database"}, "values": {"filled_shells": {"Au 5d": {"electrons_per_atom": 9.8, "centre_eV": -5.28, "lower_mark_eV": -6.9, "upper_mark_eV": -4.3}, "Zn 3d": {"electrons_per_atom": 10.0, "centre_eV": -7.68, "lower_mark_eV": -8.2, "upper_mark_eV": -6.8}}, "states_at_the_fermi_level_per_eV_per_atom": 0.23, "mean_states_per_eV_per_atom_in_ranges_from_the_fermi_level": {"−1.5 to 0 eV": 0.29, "−0.3 to 0 eV": 0.25, "0 to 0.3 eV": 0.23, "0 to 1.5 eV": 0.26}, "shares_at_the_fermi_level_percent": {"Au 5d": 5, "Zn 3d": 1, "the rest": 94}, "states_at_the_fermi_level_per_eV_per_atom_of_its_element": {"Au 5d": 0.038, "Zn 3d": 0.004}}, "ground_state": {"method": "r²SCAN", "program": "our DFT code", "energy_above_hull_meV_per_atom": 28, "magnetic_order": "none"}, "notes_on_the_results": {"notes": ["Within 1.5 eV of the Fermi level the density of states, per eV and atom and averaged over about 0.1 eV, is highest (0.33) at −0.90 eV. Within 1.5 eV of the Fermi level it is lowest (0.23) at +0.05 eV.", "The rest of the states lies in shells that aren't named, such as most elements' outer s, or in no orbital, as between the atoms. At the Fermi level it is so large that the named shells are a poor description. Most metals' empty p shells aren't projected on, so their neighbours' counts and shares take in part of that weight."]}, "run_times": {"this_property": ["Our DFT code, r²SCAN single point with density of states (20 atoms, 384 k-points, 2,816-point k-mesh for the density of states): 7.5 min on 16 vCPUs (Intel Xeon)."]}}